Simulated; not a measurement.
{"formula": "TiO2", "space_group": "P4_2/mnm", "property": "point defect", "of": {"defect": "Na on Ti's site"}, "method": {"name": "HSE06 supercell at one k-point, with the atoms relaxed from where r²SCAN left them after a search in PBEsol, and corrected for its size, with r²SCAN's changes of energy in a larger supercell of 192 atoms", "program": "VASP 6.6.1, with our DFT code for the band gap and the permittivities, and pydefect 0.10.1 for the correction", "known_error": "This sort of defect wasn't checked systematically, but donors' levels deeper than 0.1 eV were 0.3 eV from measured ones on average, and anion vacancies' 0.5 eV; those tests had no larger supercell and no relaxation in the hybrid. This method failed a later check on impurities of many sorts, though it would have passed without the cases in Ge. It missed 11 of 52 measured levels, and we allowed at most a fifth. With each missed one put at a band edge, it was off by 17% of the gap on average, and a guess of mid-gap by 24%. That leaves out 54 more, which it hadn't settled or hadn't been run for. Of the 33 in hosts other than Ge it missed 2, and was off by 9%, against that guess's 24%."}, "notes": ["Charges from +1 to −3 were calculated, in a supercell of 78 atoms whose images lie 9.7 Å apart. There, at one mean-value k-point, away from Γ, VASP relaxed 26 defect structures with PBEsol, and then, with r²SCAN, the best at each charge that the defect held. A relaxation stops, often at its first step in the second functional, once it is predicted to gain under 4 meV more in the first or 8 meV in the second, and that gain is counted. One that runs out of steps may have up to 50 meV left. The size correction (after Kumagai and Oba) uses a static permittivity of over 200.", "This Na has no valence electron left to give once the defect's charge is −3, so at +1 the further holes are on the host's atoms. Only the nearest neighbours are listed, so longer bonds may be left out.", "In such a compound of Ti, HSE06's gap may be too wide as well as too narrow, and the levels' depths err with it.", "The remaining notes are on the crystal's structure and ground state.", "A real form can lie above another if it is made at high pressure or temperature. DFT can also misrank two forms, as r²SCAN puts rutile above anatase, and hcp Co above bcc.", "The gap in r²SCAN is typically 20 to 30% too narrow, by our tests."], "values": {"host_band_gap_eV": 3.4, "stable_charges": [1, -3], "transition_levels": [{"charges": "+1/-3", "above_valence_band_eV": 0.77, "below_conduction_band_eV": 2.63}]}, "structure": {"cell": {"a": 4.597, "c": 2.954}, "sites": [["Ti", "2a", 0, 0, 0], ["O", "4f", 0.3046, 0.3046, 0]], "relaxed_in": "r²SCAN", "starting_structure": "a measured one from the Crystallography Open Database"}, "ground_state": {"method": "r²SCAN", "program": "our DFT code", "energy_above_hull_meV_per_atom": 14, "magnetic_order": "none"}, "notes_on_the_results": {"notes": ["VASP then relaxed the perfect cell and four of the defect's structures in HSE06, on the same lattice. The perfect cell's atoms moved by up to 0.01 Å, which gained 0.03 eV, and the defect's structures were given the same moves beforehand. The valence-band top is the perfect cell's highest level, moved by r²SCAN's step from its k-point to the true top. The gap of 3.40 eV is HSE06's by our DFT code on r²SCAN's structure, plus the 0.02 eV by which relaxing widened it at the cell's k-point.", "With r²SCAN, VASP also relaxed the states that are stable or nearly so in a larger supercell, of 192 atoms whose images lie 13.0 Å apart, and corrected them likewise. That changed their energies by −0.02 eV at +1, 0.00 eV at 0, 0.00 eV at −1 and +0.21 eV at −3. HSE06 wasn't run in that cell, and its energies at those charges are given the same changes.", "As the Fermi level rises through the gap, the defect's charge goes from +1 to −3. (+1/−3) lies 0.77 eV above the valence-band top and 2.63 eV below the conduction-band bottom. It takes more than one electron at once (negative U), and there the charge 0 lies 0.16 eV higher, −1 lies 0.61 eV higher and −2 lies 0.76 eV higher by a hydrogen-like estimate.", "Counting from the valence-band top, the study from r²SCAN's energies, in HSE06's gap of 3.38 eV on r²SCAN's structure, has (+1/−3) at 0.54 eV.", "At a charge of −3, it has 6 O at 2.14 to 2.19 Å, where Ti had 6 O at 1.94 to 1.99 Å. At a charge of +1, it has 6 O at 2.11 to 2.34 Å, where Ti had 6 O at 1.94 to 1.99 Å, and one O atom has moved 1.4 Å off its site, and two O have formed a bond of 1.39 Å.", "At a charge of −1 it can rearrange, but the best such structure that was found misses being stable by 0.61 eV where it comes nearest: it has 6 O at 2.06 to 2.27 Å, where Ti had 6 O at 1.94 to 1.99 Å, and lies 0.3 Å off the site, and one O atom has moved 1.1 Å off its site, and two O have formed a bond of 1.43 Å.", "The defect's own relaxation in HSE06 gained 0.15 eV at +1, 0.11 eV at 0, 0.07 eV at −1 and 0.03 eV at −3.", "The following capture's numbers are only for information, and aren't settled, since one of its two states isn't counted as stable. At a charge of +1 the defect can capture an electron from the conduction-band bottom, which frees 2.47 eV. Its luminescence isn't settled, since with the atoms held the charge of 0 didn't stay on the defect, so these numbers are only for information. The atoms then move, by 4.2 amu^½ Å in mass-weighted distance, and give 2.70 eV to phonons, which is more than that, so it gives off no light. Of that relaxation, 0.15 eV is the correction for the cell's size, mostly for the ions' polarisation beyond it. The motion and its forces are only those within the cell. By the forces that set off that motion, the phonons' mean energy is 8 meV, and so the Huang–Rhys factor is 331. The two states' parabolas cross 0.00 eV up, which is the classical barrier to capture without light. Any error in HSE06's gap passes into these energies. This capture is at the level (+1/0), 0.93 eV above the valence-band top and 2.47 eV below the conduction-band bottom. That isn't among the levels above, since the state at a charge of 0 misses being stable by 0.16 eV where it comes nearest. In that state, with one unpaired electron and 85% of the atoms' spin on two O, it has 6 O at 2.06 to 2.27 Å, where Ti had 6 O at 1.94 to 1.99 Å, and lies 0.3 Å off the site, and one O atom has moved 1.2 Å off its site, and two O have formed a bond of 1.31 Å.", "The functionals r²SCAN, HSE06 and DD-RSH-CAM agree that this defect can turn positive (a donor level) or negative (an acceptor level), and that it is stable at a charge of +1 and −3. A level counts here however deep it is, and needn't dope the crystal. Further charges may be stable in r²SCAN and DD-RSH-CAM. The one level that can be compared is (+1/−3): r²SCAN, HSE06 and DD-RSH-CAM put it 16%, 23% and 27% of the way up their gaps, and differ by 11% of the gap. These results aren't independent: each hybrid starts from r²SCAN's structures and spins and tries no other charge, and r²SCAN takes HSE06's band edges.", "Across a series of dopants on Ti's site in this crystal, r²SCAN, HSE06 and DD-RSH-CAM mostly agree on the trend of the levels that all three give as values. Among 10 dopants, 41 pairs of those levels have the same charges and lie at least 5% of the gap apart in some functional, and all three put 37 of these pairs in the same order. That leaves out any level that one of them doesn't settle, on which they may agree less. On whether a dopant can turn positive, negative, both or neither anywhere in the gap, they agree for 12 of the 13 whose stable charges all three give.", "The remaining notes are on the crystal's structure and ground state.", "The crystal lies 14 meV per atom above another structure of this formula, a measured one (COD 7206075) in space group I4_1/amd."]}, "run_times": {"this_property": ["Our DFT code, r²SCAN single point (6 atoms, 144 k-points): 5 s on 4 vCPUs (AMD EPYC).", "Our DFT code, HSE06 single point with band energies (6 atoms, 200 k-points, bands at 3 k-points): 17 s on 16 vCPUs (AMD EPYC).", "Our DFT code, r²SCAN single point with band energies (6 atoms, 490 k-points, bands at 4 k-points): 9 s on 4 vCPUs (Intel Xeon).", "Our DFT code, r²SCAN DFPT Γ-point phonons, permittivity and Born charges with their ground state (6 atoms, 216 k-points, further k-points of its own for the field's response): 23 s on 4 vCPUs (AMD EPYC).", "Our DFT code, r²SCAN DFPT Γ-point phonons with their ground state (6 atoms, 882 k-points): 14 s on 16 vCPUs (AMD EPYC).", "pydefect, finite-size charge corrections, 38 runs: 1 to 4 s each on 4 vCPUs, summing to 85 s.", "Its runs, timed or not, include those on the perfect crystal, and the semilocal search for the defect's structures."]}}